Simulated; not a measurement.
{"formula": "BaO2", "space_group": "I4/mmm", "property": "point defect", "of": {"defect": "interstitial H"}, "method": {"name": "HSE06 supercell at one k-point, with the atoms held where r²SCAN left them after a search in PBEsol, and corrected for its size", "program": "VASP 6.6.1, with our DFT code for the band gap and the permittivities, and pydefect 0.10.1 for the correction", "known_error": "Hydrogen's levels were 0.09 eV from measured ones on average in eight semiconductors, though in wide gaps it came out deep where a shallow state is also seen."}, "notes": ["Charges from +1 to −1 were calculated, in a supercell of 48 atoms whose images lie 10.3 Å apart. There, at one mean-value k-point, away from Γ, VASP relaxed eight defect structures with PBEsol, and then, with r²SCAN, the best at each charge that the defect held. A relaxation stops, often at its first step in the second functional, once it is predicted to gain under 4 meV more in the first or 8 meV in the second, and that gain is counted. One that runs out of steps may have up to 50 meV left. The size correction (after Kumagai and Oba) uses a static permittivity of 13.0 to 14.5 by axis.", "Only the nearest neighbours are listed, so longer bonds may be left out.", "The remaining notes are on the crystal's structure and ground state.", "The gap in r²SCAN is typically 20 to 30% too narrow, by our tests."], "caution": "Some of these results are doubtful; see the notes after them.", "structure": {"cell": {"a": 3.81, "c": 6.858}, "sites": [["Ba", "2a", 0, 0, 0], ["O", "4e", 0, 0, 0.3921]], "relaxed_in": "r²SCAN", "starting_structure": "a measured one from the Crystallography Open Database"}, "values": {"host_band_gap_eV": 3.82, "stable_charges": [1, -1], "transition_levels": [{"charges": "+1/-1", "above_valence_band_eV": 1.08, "below_conduction_band_eV": 2.74}]}, "ground_state": {"method": "r²SCAN", "program": "our DFT code", "energy_above_hull_meV_per_atom": 0, "magnetic_order": "none"}, "notes_on_the_results": {"notes": ["VASP then ran HSE06 on three of the defect's structures and on the perfect cell, with the atoms held. Those are the states that were stable in r²SCAN or might become so, and the hybrid hasn't tested any other charge. The valence-band top is the perfect cell's highest level, moved by r²SCAN's step from its k-point to the true top, and the gap of 3.8 eV is HSE06's by our DFT code.", "As the Fermi level rises through the gap, the defect's charge goes from +1 to −1. (+1/−1) lies 1.08 eV above the valence-band top and 2.74 eV below the conduction-band bottom. It takes more than one electron at once (negative U), and there the charge 0 lies 0.22 eV higher.", "Counting from the valence-band top, the study from r²SCAN's energies, in the same gap, has (+1/−1) at 0.98 eV.", "At a charge of +1, it has 1 O at 1.02 Å. At a charge of −1, it has 2 O at 1.17 Å.", "HSE06 often makes so wide a gap too narrow, by a few tenths of an eV or, in the widest, by over 2 eV, so levels may lie further from one edge or both than is given, and one just inside the true gap may be missed.", "The remaining notes are on the crystal's structure and ground state.", "Learned potentials relaxed some other structures of this formula and put them higher, and DFT didn't calculate them, so one may still be lower."]}, "run_times": {"this_property": ["Our DFT code, r²SCAN single point (3 atoms, 200 k-points): 3 s on 4 vCPUs (Intel Xeon).", "Our DFT code, HSE06 single point with band energies (3 atoms, 6×6×6 k-mesh, bands at 1 k-point): 5 s on 16 vCPUs (AMD EPYC).", "Our DFT code, r²SCAN single point with band energies (3 atoms, 432 k-points, bands at 4 k-points): 2 s on 4 vCPUs (AMD EPYC).", "Our DFT code, r²SCAN DFPT Γ-point phonons, permittivity and Born charges with their ground state (3 atoms, 7×7×7 k-mesh, 7×7×7 k-mesh for the density and further k-points of its own for the field's response): 7 s on 4 vCPUs (AMD EPYC).", "pydefect, finite-size charge corrections, 11 runs: 2 to 3 s each on 4 vCPUs, summing to 25 s.", "Its runs, timed or not, include those on the perfect crystal, and the semilocal search for the defect's structures."]}}